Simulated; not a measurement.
{"formula": "Dy2NiAs2", "space_group": "P6_3/mmc", "property": "plasma frequency and Fermi velocity", "method": {"name": "r²SCAN", "program": "Our DFT code and BoltzTraP2 26.3.1", "known_error": "In our tests on 28 metals, its plasma frequencies missed the measured ones by 13% in the median and were mostly too high, most of all in the magnets Fe and FeSn, at 1.7 and 2.6 times the measured."}, "notes": ["BoltzTraP2 interpolated the bands from 510 irreducible k-points. The sums over the Fermi surface are at 300 K, without spin–orbit coupling. The plasma frequency is Drude's, unscreened. All electrons are taken to have one mean free path λ, which isn't calculated. Correlations that make electrons heavier are left out.", "The remaining notes are on the crystal's structure and ground state.", "Dy is calculated as trivalent, with its 4f electrons held in the core, so their moment and levels are left out. Its PAW file is pslibrary's, regenerated with an added f projector that was set by agreement with VASP."], "structure": {"cell": {"a": 4.073, "c": 14.223}, "sites": [["Dy", "4f", "1/3", "2/3", 0.6175], ["Ni", "2b", 0, 0, 0.25], ["As", "2a", 0, 0, 0], ["As", "2c", "1/3", "2/3", 0.25]], "relaxed_in": "r²SCAN", "starting_structure": "a calculated one from the Materials Project"}, "values": {"plasma_frequency_eV": 2.07, "rms_fermi_velocity_1e5_m_per_s": 3.87, "resistivity_times_mean_free_path_1e-16_ohm_m2": 47.6, "lowest_plasma_frequency_eV": 1.61, "highest_plasma_frequency_eV": 2.27, "resistivity_times_mean_free_path_along_best_axis_1e-16_ohm_m2": 41.1, "resistivity_times_mean_free_path_along_worst_axis_1e-16_ohm_m2": 69.7}, "ground_state": {"method": "r²SCAN", "program": "our DFT code", "energy_above_hull_meV_per_atom": 27, "magnetic_order_without_4f_moments": "none"}, "notes_on_the_results": {"notes": ["The plasma frequency is 2.27 eV in the ab plane and 1.61 along c, with a root mean square of 2.07. On their own k-mesh, these sums have 0.22 states per eV and atom at the Fermi level.", "The resistivity times λ is 41.1 × 10⁻¹⁶ Ω m² in the ab plane and 69.7 along c, with a harmonic mean of 47.6."]}, "run_times": {"this_property": ["Our DFT code, r²SCAN single point with band energies (10 atoms, 300 k-points, bands at 57 k-points): 21 s on 4 vCPUs (AMD EPYC).", "Our DFT code, r²SCAN single point with band energies, 6 runs (10 atoms, 300 k-points): from 8 s (bands at 90 k-points) to 18 s (bands at 320 k-points) on 16 vCPUs (AMD EPYC), summing to 90 s.", "BoltzTraP2, band interpolation and Boltzmann transport, 4 runs (10 atoms, 6 bands): from 3 s (57 irreducible k-points) to 4 s (510 irreducible k-points) on 4 vCPUs, summing to 13 s.", "Together these used 26 vCPU-minutes."]}}